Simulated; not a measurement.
{"formula": "Sr2YNi2AlO7", "space_group": "Ima2", "property": "effective masses", "method": {"name": "r²SCAN+U without spin–orbit coupling or phonons, as the bare bands' conductivity masses, averaged over each edge's carriers at 300 K", "program": "The DFT code and BoltzTraP2 26.3.1", "known_error": "We have no test on magnets, whose masses depend strongly on the functional and the U."}, "notes": ["A carrier's mass is the harmonic mean over directions.", "The distance to the next band is the least at one k-point, among the states within 0.1 eV of the edge.", "The moments are held in their order, which a real crystal may have lost at 300 K. Another order, even of nearly the same energy, can halve or double a heavy mass.", "Values are capped at 50 mₑ. A heavier mass is only rough, and the interpolation's noise can make it far too light.", "These masses can depend strongly on the U, and with the same U two codes differed by a quarter in one of our tests. Real carriers in such a crystal may hop as small polarons, which are left out.", "The remaining notes are on the crystal's structure and ground state.", "In our tests on oxides of divalent Mn or Ni, the gap in r²SCAN with a U was mostly too narrow, by up to 1.8 eV.", "r²SCAN+U can choose the wrong magnetic order, or give one to a crystal that really has none."], "values": {"electron_mass_mₑ": 1.3, "electron_masses_by_direction_mₑ": {"along c": 1.3, "along b": 1.3, "along a": 1.3}, "electron_density_of_states_mass_mₑ": 1.3, "effective_density_of_conduction_states_at_300_K_per_cm3": 3.6e+19, "distance_to_the_next_conduction_band_of_its_spin_eV": 0.0, "hole_mass_mₑ": 1.1, "hole_masses_by_direction_mₑ": {"along c": 0.57, "along b": 1.2, "along a": "over 50"}, "hole_density_of_states_mass_mₑ": 3.4, "effective_density_of_valence_states_at_300_K_per_cm3": 1.6e+20, "distance_to_the_next_valence_band_of_its_spin_eV": 0.0}, "structure": {"cell": {"a": 21.712, "b": 5.614, "c": 5.481}, "sites": [["Sr", "8c", 0.1515, 0.0161, 0], ["Y", "4a", 0, 0, -0.005], ["Ni", "8c", 0.0836, 0.4993, 0.0022], ["Al", "4b", 0.25, 0.5757, 0.9719], ["O", "4b", 0.25, 0.6656, 0.6601], ["O", "8c", 0.0636, 0.2316, 0.2348], ["O", "8c", 0.0703, 0.7309, 0.2721], ["O", "8c", 0.1785, 0.0578, 0.5218]], "relaxed_in": "r²SCAN+U (U = 2.4 eV on Ni)", "starting_structure": "a calculated one from the Materials Project"}, "ground_state": {"method": "r²SCAN+U", "program": "dft", "energy_above_hull_meV_per_atom": 54, "magnetic_order": "antiferromagnetic"}, "notes_on_the_results": {"notes": ["Holes: 0.57 mₑ along c, 1.17 along b and over 460 along a, with a harmonic mean of 1.15. Their density-of-states mass, with all bands and valleys, is 3.41 mₑ. Two bands of one spin meet at the edge, to within 5 meV.", "The magnetic cell is twice as large as the crystal's primitive cell. That folds the bands, so the next band can be the same one, brought from another wavevector."]}, "run_times": {"this_property": ["r²SCAN+U single point with band energies, 10 runs (52 atoms, 64 k-points, spin-polarised): from 83 s (bands at 1 k-point) to 7.5 min (bands at 160 k-points) on 16 vCPUs (AMD EPYC), summing to 50 min.", "BoltzTraP2, band interpolation and Boltzmann transport (52 atoms, 14 bands, 393 irreducible k-points): 12 s on 4 vCPUs (AMD EPYC).", "Together these used 13 vCPU-hours."]}}